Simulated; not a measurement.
{"formula": "In4SnTe3", "space_group": "I4/mcm", "property": "electric field gradients and quadrupole couplings", "method": {"name": "r²SCAN+rVV10", "program": "dft", "known_error": "These runs use's own PAW data, which differ from the ground state's."}, "notes": ["The gradients are for atoms at rest. Vzz is the tensor's principal value of largest size. A coupling is the size of eQVzz/h, for the isotope's tabulated quadrupole moment Q (Stone, IAEA, INDC(NDS)-0833, 2021). A site's number counts its element's sites in the structure's order.", "Spin–orbit coupling is left out, which can move the gradients at and beside In, Sn and Te. In our tests it moved some heavy elements' by next to nothing, and Bi's in Bi₂Se₃ by over half."], "caution": "Some of these results are doubtful; see the notes after them.", "structure": {"cell": {"a": 8.69, "c": 12.648}, "sites": [["In", "16l", 0.1461, 0.6461, 0.1649], ["Sn", "4c", 0, 0, 0], ["Te", "4a", 0, 0, 0.25], ["Te", "8h", 0.3358, 0.8358, 0]], "relaxed_in": "r²SCAN+rVV10", "starting_structure": "a calculated one from the Open Quantum Materials Database"}, "values": {"sites": {"In": {"Vzz_1e21_V_per_m2": -6.94, "asymmetry": 0.1, "Vzz_axis": "towards a neighbouring Te", "isotope": "115In", "quadrupole_coupling_size_MHz": 130, "highest_NQR_line_MHz": 21.6}, "Sn": {"Vzz_1e21_V_per_m2": -3.39, "asymmetry": 0.0}, "Te1": {"Vzz_1e21_V_per_m2": 13.5, "asymmetry": 0.0}, "Te2": {"Vzz_1e21_V_per_m2": 9.02, "asymmetry": 0.45}}}, "ground_state": {"method": "r²SCAN+rVV10", "program": "dft", "energy_above_hull_meV_per_atom": 112, "magnetic_order": "none"}, "notes_on_the_results": {"notes": ["Among the atoms of In, Vzz lies along 4 different directions.", "By Löwdin's projections in the DFT code, In's p orbital along the axis of Vzz holds 0.51 electrons, and the two across it 0.44 each on average. These counts move charge from anions to cations, so they compare only between sites with like neighbours, and to about 0.03 electron. In our tests an imbalance of under 0.2 electron followed the gradient poorly.", "At Sn, Te1 and Te2, a coarser mesh of k-points may change the gradient by up to a quarter, or by 0.04 × 10²¹ V/m² where it is small."]}, "run_times": {"this_property": ["r²SCAN+rVV10 single point with electric field gradients (16 atoms, 432 k-points): 35 s on 4 vCPUs (AMD EPYC).", "r²SCAN+rVV10 single point with electric field gradients on a coarser k-mesh as a check (16 atoms, 200 k-points): 48 s on 4 vCPUs (Intel Xeon).", "r²SCAN+rVV10 single point (16 atoms, 75 k-points): 40 s on 4 vCPUs (Intel Xeon).", "Together these used 8.2 vCPU-minutes."]}}